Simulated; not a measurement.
{"formula": "Mg3Cr2O8", "space_group": "C222_1", "property": "piezoelectric response", "method": {"name": "r²SCAN+U (U = 1 eV on Cr), from the Berry phases and stresses of strained cells, the Born charges and the vibrations at Γ, at 0 K, with those charges from Berry phases, and with the electronic permittivity in HSE06, in its magnetic order", "program": "dft", "known_error": "In our tests of r²SCAN on three crystals like wurtzite, d₃₃ was 2 to 20% from the measured one, and a soft crystal's coefficients, or those whose electrons' and atoms' parts largely cancel, can be much further off; none of those tests was on a magnet."}, "notes": ["Perturbation theory here doesn't take r²SCAN with spin, so the electronic permittivity, on which k² and g rest in part, is HSE06's. In our tests HSE06's electronic permittivity was 5% below the measured one in MnO, and 7 to 25% below PBEsol+U's in four oxides.", "The coefficients are the independent ones of one domain, in Voigt's notation, with x along a and y in the plane of a and b. e is for a held strain, and d for a free crystal. Both change sign in the inverted crystal.", "The remaining notes are on the crystal's structure and ground state.", "The crystal's structure is within 0.1 Å of space group Cmce.", "r²SCAN+U can choose the wrong magnetic order, or give one to a crystal that really has none.", "With a U, an order of the d orbitals can distort a crystal far more than it really does."], "values": {"largest_longitudinal_e_C_per_m2": 0.13, "largest_longitudinal_d_pC_per_N": 0.7, "largest_shear_d_pC_per_N": 6.5, "size_of_hydrostatic_d_pC_per_N": 0.0, "largest_longitudinal_g_mV_m_per_N": 7.0, "largest_thickness_coupling_k2_percent": 0.1, "largest_shear_thickness_coupling_k2_percent": 1.7, "largest_clamped_film_e31f_C_per_m2": 0.44, "largest_harvesting_figure_GPa": 2.0, "e_C_per_m2": {"e14": 0.38, "e25": -0.38, "e36": -0.35}, "d_pC_per_N": {"d14": 6.5, "d25": -4.8, "d36": -5.5}, "elastic_constants_GPa": {"C11": 203, "C12": 71.3, "C13": 73.9, "C22": 228, "C23": 80.8, "C33": 205, "C44": 58.4, "C55": 78.8, "C66": 63.0}}, "structure": {"cell": {"a": 6.042, "b": 11.382, "c": 8.222}, "sites": [["Mg", "4a", 0.2454, 0, 0], ["Mg", "4b", 0, 0.1376, 0.25], ["Mg", "4b", 0, 0.6334, 0.25], ["Cr", "8c", 0.2492, 0.3788, 0.1202], ["O", "8c", 0.0205, 0.3841, 0.0045], ["O", "8c", 0.0221, 0.1185, 0.5016], ["O", "8c", 0.2448, 0.2484, 0.7276], ["O", "8c", 0.2494, 0.0027, 0.2479]], "relaxed_in": "r²SCAN+U (U = 1 eV on Cr)", "starting_structure": "a guess, made by putting other elements into another crystal's structure, and relaxing or resizing it with learned potentials"}, "ground_state": {"method": "r²SCAN+U", "program": "dft", "energy_above_hull_meV_per_atom": 85, "magnetic_order": "ferromagnetic"}, "notes_on_the_results": {"notes": ["The longitudinal e is largest in size along (x, y, z) = (0.58, 0.58, 0.58), at −0.13 C/m². Of that, −0.01 comes from the electrons with the atoms held, and −0.12 from the atoms' shifts, to which the vibration at 748 cm⁻¹ (80% O and 19% Cr, by kinetic energy) gives −0.14.", "A plate's most nearly longitudinal thickness vibration has a coupling k² of up to 0.1%, with the plate's normal along (x, y, z) = (0.57, 0.57, 0.59). Along it, the static permittivity with the cell held is 11.5, and the stiffness against stretching is 210 GPa. A shear thickness vibration's k² is up to 1.7%, with the normal along (x, y, z) = (0.00, 0.73, 0.68). Its motion is along (x, y, z) = (1.00, 0.00, 0.00), with an e of 0.36 C/m² in size and a stiffness at zero field of 70.3 GPa. The static permittivity along that normal is 12.2.", "In a film that its substrate holds in the plane, the transverse coefficient e₃₁,f, which is the charge on its faces for a stretch in the plane, is up to 0.44 C/m² in size, with the film's normal along (x, y, z) = (0.78, 0.48, 0.39). With that normal, e₃₁,f is +0.44 C/m² for a stretch along (x, y, z) = (0.62, −0.53, −0.58), against −0.27 for one across that. Of the +0.44, +0.07 comes from the electrons with the atoms held, and +0.37 from the atoms' shifts. The harvesting figure e₃₁,f²/ε is up to 2.0 GPa, with the normal along (x, y, z) = (0.82, 0.45, 0.36), where the film's relative permittivity is 10.6.", "In size, the largest longitudinal d is 0.7 pC/N, along (x, y, z) = (0.58, 0.58, 0.58). The largest voltage coefficient g of a plate with electrodes on its faces, which is d over the free crystal's permittivity, both along its normal, is 7.0 mV m/N, along (x, y, z) = (0.59, 0.59, 0.56). The largest shear coefficient of any cut is 6.5 pC/N in size, with the field along a, and the shear in the plane normal to the field. The crystal isn't polar, so an equal pressure on all sides gives no polarisation.", "For comparison, the crystal was relaxed again and calculated wholly in PBEsol, with a U of 2.8 eV on Cr. Its volume there is 0.3% larger. Its gap on the k-mesh is then 0.40 eV. That gives a largest longitudinal e of 0.39 C/m² and d of 3.4 pC/N. That relaxation, and any run in PBEsol with phonons or Berry phases, count in this record's times, but not in its values.", "The remaining notes are on the crystal's structure and ground state.", "The crystal's relaxation began in space group Cmce with 26 atoms in the primitive cell, and didn't keep that symmetry.", "In our tests on oxides of tetravalent or pentavalent Cr, so narrow a gap in r²SCAN with a U was typically a quarter of HSE06's. So it may be several times too narrow, though the only one that we could set against measurement was too wide."]}, "run_times": {"this_property": ["r²SCAN+U finite-difference Γ-point phonons with their ground state (26 atoms, 144 k-points, spin-polarised): 22 min on 16 vCPUs (AMD EPYC).", "r²SCAN+U single point with Berry-phase polarisation, 47 runs (26 atoms, spin-polarised): from 25 s to 4.4 min (both of those: 180 k-points) on 16 vCPUs, summing to 84 min.", "HSE06 single point (26 atoms, 36 k-points, spin-polarised): 9.3 min on 16 vCPUs (AMD EPYC).", "HSE06 DFPT permittivity and Born charges with their ground state (26 atoms, 36 k-points, further k-points of its own for the field's response, spin-polarised): 16 min on 32 vCPUs (Intel Xeon).", "PBEsol+U single point, 2 runs (26 atoms, 45 k-points, spin-polarised): 56 to 66 s each on 4 vCPUs (Intel Xeon).", "PBEsol+U single point (26 atoms, 192 k-points, spin-polarised): 25 s on 16 vCPUs (AMD EPYC).", "PBEsol+U search for the lowest filling of the orbitals (26 atoms, 12 k-points, spin-polarised, light settings): 8.8 min on 4 vCPUs (Intel Xeon).", "PBEsol+U relaxation, 2 runs (26 atoms, spin-polarised): 20 s (72 k-points, 7 steps) and 20 s (144 k-points, 2 steps) on 16 vCPUs (AMD EPYC).", "PBEsol+U single point with band energies, 2 runs (26 atoms, 144 k-points, spin-polarised): 22 s (bands at 31 k-points) and 46 s (bands at 109 k-points) on 16 vCPUs (AMD EPYC).", "PBEsol+U DFPT Γ-point phonons, permittivity and Born charges with their ground state (26 atoms, 144 k-points, further k-points of its own for the field's response, spin-polarised): 11 min on 16 vCPUs (AMD EPYC).", "PBEsol+U single point with Berry-phase polarisation, 7 runs (26 atoms, 384 k-points, spin-polarised): 49 s to 2.7 min each on 16 vCPUs, summing to 12 min.", "Together these used 47 vCPU-hours."]}}